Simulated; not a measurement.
{"formula": "IrCuZnGa", "space_group": "I-4m2", "property": "relaxed structure and formation energy", "method": {"name": "r²SCAN", "program": "our DFT code", "known_error": "On alloys and other crystals with few anions or none in our tests, it missed measured formation enthalpies by 0.05 eV per atom and volumes by 1.5% on average. Its competing phases and elements may have used any of our builds. Put on one zero, their energies agreed within 0.13 meV per atom in nine of ten, but about one magnetic run in fifty ended in another state."}, "notes": ["A learned potential took the relaxation's first steps, and DFT finished it. No distortion of lower symmetry was looked for, except any that an order of spins or orbitals brings, so the crystal may be unstable against one.", "The values with spin–orbit coupling rest on a further run, with no atom moved. All the others leave it out. In our tests on six compounds, our DFT code and VASP differed by 0.01 eV per atom on average in the coupling's effect on the formation energy.", "The hull is built from a list of measured and predicted phases of these elements, in the same method. Most of those were relaxed by a learned potential and then loosely by DFT, which in a few left the potential's cell as it was.", "In our tests the cohesive energies of 22 transition metals missed by 0.4 eV per atom on average, and a compound carries its elements' errors in proportion.", "The states at the Fermi level are averaged over about 0.1 eV.", "The formation energy is relative to fcc Ir, fcc Cu, hcp Zn and α-Ga.", "Our list of phases has no other structure of this formula, so none was compared."], "structure": {"cell": {"a": 3.816, "c": 7.298}, "sites": [["Ir", "2a", 0, 0, 0], ["Cu", "2b", 0, 0, 0.5], ["Zn", "2c", 0, 0.5, 0.25], ["Ga", "2d", 0, 0.5, 0.75]], "relaxed_in": "r²SCAN", "before_relaxation": {"source": "a calculated one from the Alexandria database", "space_group": "I-4m2", "cell": {"a": 3.86, "c": 7.401}, "sites": [["Ir", "2a", 0, 0, 0], ["Cu", "2b", 0, 0, 0.5], ["Zn", "2c", 0, 0.5, 0.25], ["Ga", "2d", 0, 0.5, 0.75]]}}, "values": {"formation_energy_eV_per_atom": -0.266, "energy_above_hull_meV_per_atom": 52, "cohesive_energy_eV_per_atom": 4.1, "band_gap_eV": 0.0, "states_at_fermi_level_per_eV_per_atom": 0.28, "unenhanced_sommerfeld_coefficient_mJ_per_K2_per_mol_of_atoms": 0.66, "density_g_per_cm3": 12.22, "volume_Å3_per_atom": 13.28, "magnetic_order": "none", "formation_energy_with_spin_orbit_eV_per_atom": -0.255, "band_gap_with_spin_orbit_eV": 0.0, "states_at_fermi_level_with_spin_orbit_per_eV_per_atom": 0.3, "dimensions_of_bonding": 3, "is_polar": false, "nearest_neighbours_Å": {"Cu–Zn": 2.64, "Ir–Ga": 2.64, "Ir–Zn": 2.64}, "neighbours": {"Ir": "4 Zn at 2.64 Å, 4 Ga at 2.64 Å and 4 Cu at 2.70 Å [cuboctahedron]", "Cu": "4 Zn at 2.64 Å, 4 Ga at 2.64 Å and 4 Ir at 2.70 Å [cuboctahedron]", "Zn": "4 Ir at 2.64 Å, 4 Cu at 2.64 Å and 4 Ga at 2.70 Å [cuboctahedron]", "Ga": "4 Ir at 2.64 Å, 4 Cu at 2.64 Å and 4 Zn at 2.70 Å [cuboctahedron]"}, "shortest_distances_of_other_pairs_Å": {"Ir–Ir": 3.82, "Cu–Cu": 3.82, "Zn–Zn": 3.82, "Ga–Ga": 3.82}, "lowest_mixture_of_other_formulas": [{"formula": "Ir6ZnGa9", "space_group": "P1", "share_of_atoms": 0.404, "formation_energy_eV_per_atom": -0.505, "structure_is_from": "our own calculations"}, {"formula": "Cu3Zn", "space_group": "Pm-3m", "share_of_atoms": 0.333, "formation_energy_eV_per_atom": -0.076, "structure_is_by_analogy": true}, {"formula": "Ir4Zn9", "space_group": "I4/mmm", "share_of_atoms": 0.171, "formation_energy_eV_per_atom": -0.305, "structure_is_from": "our own calculations"}, {"formula": "Ir2ZnGa", "space_group": "Fm-3m", "share_of_atoms": 0.092, "formation_energy_eV_per_atom": -0.406, "structure_is_from": "the Materials Project"}], "energy_above_that_mixture_meV_per_atom": 52}, "notes_on_the_results": {"notes": ["No lower state came from starting with parallel spins."]}, "run_times": {"relaxation_and_ground_state": ["The learned potential PET-MAD, first guess at the structure, which DFT may not use (4 atoms): 11 s on 4 vCPUs (AMD EPYC).", "Our DFT code, r²SCAN single point, 4 runs (4 atoms): from 6 s (600 k-points, light settings) to 12 s (600 k-points, spin-polarised, light settings) on 4 vCPUs (AMD EPYC), summing to 39 s.", "Our DFT code, r²SCAN relaxation (4 atoms, 800 k-points, 5 steps): 16 s on 4 vCPUs (AMD EPYC).", "Our DFT code, r²SCAN relaxation (4 atoms, 3,888 k-points, 6 steps): 22 s on 16 vCPUs (Intel Xeon).", "Our DFT code, r²SCAN single point with band energies (4 atoms, 800 k-points, bands at 336 k-points): 19 s on 4 vCPUs (AMD EPYC).", "Our DFT code, r²SCAN single point with density of states (4 atoms, 15×15×15 k-mesh): 26 s on 4 vCPUs (AMD EPYC).", "Our DFT code, r²SCAN+SOC single point with density of states (4 atoms, 15×15×15 k-mesh): 35 s on 16 vCPUs (Intel Xeon).", "Together these used 23 vCPU-minutes."]}}